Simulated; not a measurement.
{"molecule": "Pt(C2H4)(CO)3", "what": "How tricarbonyl(ethylene)platinum ionises, takes up an electron and breaks into ions, in the gas", "formula": "C5H4O3Pt", "ligands": {"C2H4": "ethylene", "CO": "carbonyl"}, "about": "Each species is calculated as one molecule in vacuum, in its lowest form found. Molecules are chosen to fill series, and some have never been made.", "series": ["The ions of M(C2H4)(CO)3, in the gas", "The ions of Pt(CO)3L (L neutral), in the gas", "Ions by the loss of C2H4 from M(C2H4)(CO)3, in the gas", "Ions by the loss of L from Pt(CO)3L (L neutral), in the gas", "Ions by the loss of CO from M(C2H4)(CO)3, in the gas", "Ions by the loss of CO from Pt(CO)3L (L neutral), in the gas"], "method": {"program": "PySCF 2.15.1, with density fitting. Our own code converges most of its orbitals, by direct minimisation, moves the atoms, and does some of its sums in a faster order.", "structures": "Relaxed in ωB97X-D3(BJ) and def2-TZVP (def2-SVP on C and H past 12 atoms), with core potentials beyond Kr, and with diffuse s and p functions for an anion. Differences of its forces gave the harmonic vibrations. Hirshfeld's charges and spins rest on spherical, spin-restricted Hartree–Fock atoms in their ground configurations, with fractional fillings.", "search": "A neutral's shapes, conformers and spins were searched with the learned potential OrbMol-v2, and then with DFT. Each ion was relaxed in its likely spins, first in def2-SVP, from the neutral's structure, from forms that the potential proposed and, with up to 8 atoms, from stretched and bent ones. It's the lowest form that any start reached, even if its bonds changed. Other isomers weren't searched for, and may lie lower.", "energies": "Differences of single points on those structures, with all electrons and scalar relativity (X2C), in x2c-TZVPPall with diffuse s, p and d functions (on H, x2c-TZVPall with a diffuse s). Each electronic state is the lowest found in ωB97X-D3(BJ), and the other methods start from it. Open shells are unrestricted, and so is a singlet where that was found to lower it. The main method is ωB97M-V, whose VV10 term is added after convergence, and B2GP-PLYP is a double hybrid. Each species has the spin that is lowest in ωB97M-V, unless all three other functionals put another lower. PBE0, and r²SCAN more so, tend to spread a hole or an extra electron too widely, which makes such ions too stable. An anion counts only if it holds its electron, in ωB97M-V and at its own structure, since the energy of one that doesn't depends on the basis.", "shared_terms": "Every method's value includes the same spin–orbit shift, from two-component X2C with Boettger's screening, in a split-valence basis, with 30% exact and 70% non-collinear Slater exchange, whose spin part is scaled where a transition metal's spin would otherwise change. In tests that scaling itself lowered a state by up to 0.14 eV (2% of an ionisation energy), and which states had it isn't recorded. The shift can also miss much of a degenerate level's lowering, which matters most in small radicals of heavy metals. Adiabatic values and thresholds are for 0 K, with the same unscaled zero-point energies. Vertical ones have none. An affinity is positive where the anion lies below the neutral.", "neutrals_whose_search_was_refined_in_PBE0-D3(BJ)_in_dft": ["Pt(C2H4)(CO)3", "Pt(CO)3", "C2H4", "Pt(C2H4)(CO)2", "CO"]}, "checks_against_measurements": ["On 24 measured vertical ionisation energies of transition metals' compounds (d⁰ and d¹⁰ halides and oxides, metallocenes and two carbonyls), ωB97M-V is off by a mean of 0.22 eV (2.3%), which passes the limit of 5% that was set beforehand, as do its trends. It had no case like this one, so this counts as unchecked.", "On 23 measured adiabatic ionisation energies of transition metals' compounds (small oxides, carbonyls, Cp compounds and three monofluorides), ωB97M-V is off by a mean of 0.22 eV (2.9%), which passes the limit of 5% that was set beforehand, as do its trends. It had no case like this one, so this counts as unchecked.", "On 36 measured adiabatic electron affinities of transition metals' compounds (mostly oxides and carbonyls, with only two halides), ωB97M-V is off by a mean of 0.20 eV (9.8%), which passes the limit of 12% that was set beforehand, as do its trends. It had no case like this one, so this counts as unchecked.", "On 14 measured vertical detachment energies (two thirds of them of metal halides' closed-shell anions), ωB97M-V is off by a mean of 0.13 eV (2.7%), but that is too few to judge. It gave no value for 1 more. Its mean signed error is -2.0%, and its largest is 0.22 eV. Its differences between related molecules are 17% off, and 5 of the 5 that are clearly not zero have the right sign. The other methods' mean errors are PBE0-D3(BJ) 11.1% on 14, r²SCAN-D4 15.0% on 14, B2GP-PLYP-D3(BJ) 5.4% on 14, CCSD(T) 1.2% on 14.", "On 16 measured thresholds of dissociative ionisation (of halomethanes, three hydrides and three carbonyls), ωB97M-V is off by a mean of 0.25 eV (2.1%), which passes the limit of 3% that was set beforehand, as do its trends. It had no case like this one, so this counts as unchecked.", "Vertical affinities and the other thresholds have no check of their own."], "check_of_the_search": "120 of these molecules, of up to 25 atoms, were drawn at random and calculated again from other starts, with twice the search. Of 63 main-group ones, 59 kept their ionisation energies and adiabatic affinity within 0.05 eV (about 0.5% of an ionisation energy), and in 1 a value changed by over 0.2 eV or only one search found the ion. Of 57 with a transition metal, 54 kept their ionisation energies and adiabatic affinity within 0.05 eV (about 0.5% of an ionisation energy), and in none a value changed by over 0.2 eV or only one search found the ion.", "check_in_a_second_code": "Psi4 1.11 repeated ωB97M-V's single points for 56 small molecules drawn at random, from its own first guess and with no search for the electronic state. Of 99 adiabatic ionisation energies and affinities, 88 agree within 0.02 eV (about 0.2% of an ionisation energy, or 1% of an affinity), and 9 differ by over 0.1 eV. In 8 of those Psi4's total energies are the higher, as they would be if it stopped in a higher state. The median difference is 0.3 meV. ", "ionisation": {"vertical_ionisation_energy": {"eV": {"ωB97M-V": 8.5, "PBE0-D3(BJ)": 8.56, "r²SCAN-D4": 8.58, "B2GP-PLYP-D3(BJ)": 8.73}, "agreement": "They agree on its sign, and span 0.23 eV (3% of ωB97M-V's).", "of_which_eV": {"spin–orbit": -0.04}}, "adiabatic_ionisation_energy": {"eV": {"ωB97M-V": 7.71, "PBE0-D3(BJ)": 7.75, "r²SCAN-D4": 7.83, "B2GP-PLYP-D3(BJ)": 7.93}, "agreement": "They agree on its sign, and span 0.22 eV (3% of ωB97M-V's).", "of_which_eV": {"zero-point": 0.02, "spin–orbit": 0.03}}, "the_ion's_relaxation_from_the_neutral's_structure_in_ωB97M-V_eV": -0.88, "the_orbital_that_is_emptied_in_ωB97M-V": {"percent_on": {"Pt 5d": 48, "C 2p": 27, "C 2s": 11, "O 2p": 9, "beyond the free atoms' filled and partly filled shells": 5}, "rms_radius_Å": 1.8, "without_that_electron_it_is_a": "doublet"}}, "attachment": {"adiabatic_electron_affinity": {"the_ion_is": "loosely held pieces", "eV": {"ωB97M-V": 0.91, "PBE0-D3(BJ)": 1.17, "r²SCAN-D4": 1.34, "B2GP-PLYP-D3(BJ)": 1.02}, "agreement": "They agree on its sign, and span 0.43 eV (47% of ωB97M-V's).", "of_which_eV": {"zero-point": 0.08, "spin–orbit": -0.03}}, "anion's_vertical_detachment_energy": {"the_ion_is": "loosely held pieces", "eV": {"ωB97M-V": 1.35, "PBE0-D3(BJ)": 1.59, "r²SCAN-D4": 1.7, "B2GP-PLYP-D3(BJ)": 1.45}, "agreement": "They agree on its sign, and span 0.35 eV (26% of ωB97M-V's).", "of_which_eV": {"spin–orbit": 0.01}}, "the_extra_electron's_orbital_in_the_relaxed_anion_in_ωB97M-V": {"percent_on": {"C 2p": 62, "O 2p": 24, "beyond the free atoms' filled and partly filled shells": 13}, "rms_radius_Å": 2.4, "without_that_electron_it_is_a": "singlet"}, "notes": ["At the neutral's structure, Pt(C2H4)(CO)3⁻ isn't bound in these calculations, so no vertical affinity is given.", "Pt(C2H4)(CO)3⁻ has 2 stretched or broken Pt–C bonds (3.97, 4.10 Å). Without the long bonds, its pieces are C3O3Pt (Hirshfeld charge -0.92) and C2H4 (Hirshfeld charge -0.08).", "A spectrum is unlikely to show the adiabatic value, since that form is so unlike the neutral, and a barrier may lie between them."]}, "breaking": {"a_threshold_is": "The least energy that an electron has to bring, for two parts at rest in their lowest forms. An ion can appear later than that, since no barrier or rate of breaking is calculated, and attachment happens only at the molecule's resonances, which aren't calculated either. A negative threshold means that the step gives out energy. To break a bond into neutrals or an ion pair, an electron usually has to excite the molecule first, which can take several eV more than the energy given. Only the breaks that are listed were calculated, and another, such as one within a ligand or the loss of H2 or HX, may need less.", "breaks": [{"parts": [{"species": "Pt(CO)3", "name": "tricarbonylplatinum", "spins": {"Pt(CO)3": "singlet", "Pt(CO)3⁺": "doublet", "Pt(CO)3⁻": "doublet"}, "in_ωB97M-V_eV": {"adiabatic ionisation energy": 8.4, "adiabatic electron affinity": 1.12}}, {"species": "C2H4", "name": "ethylene", "spins": {"C2H4": "singlet", "C2H4⁺": "doublet"}, "in_ωB97M-V_eV": {"adiabatic ionisation energy": 10.23}, "notes": ["No form of C2H4⁻ was found that holds its electron and lies less than 1 eV above C2H4, in ωB97X-D3(BJ) and without zero-point energy."]}], "thresholds": [{"bond dissociation energy at 0 K": "Pt(C2H4)(CO)3 → Pt(CO)3 + C2H4", "eV": {"ωB97M-V": 0.34, "PBE0-D3(BJ)": 0.41, "r²SCAN-D4": 0.43, "B2GP-PLYP-D3(BJ)": 0.45}, "agreement": "They agree on its sign, and span 0.11 eV (32% of ωB97M-V's).", "of_which_eV": {"zero-point": -0.07, "spin–orbit": 0.07}}, {"dissociative ionisation": "e⁻ + Pt(C2H4)(CO)3 → Pt(CO)3⁺ + C2H4 + 2 e⁻", "eV": {"ωB97M-V": 8.74, "PBE0-D3(BJ)": 8.97, "r²SCAN-D4": 9.15, "B2GP-PLYP-D3(BJ)": 9.11}, "agreement": "They agree on its sign, and span 0.41 eV (5% of ωB97M-V's).", "of_which_eV": {"zero-point": -0.06, "spin–orbit": 0.07}, "dissociation_energy_of_Pt(C2H4)(CO)3⁺_into_these_in_ωB97M-V_eV": 1.03}, {"dissociative ionisation": "e⁻ + Pt(C2H4)(CO)3 → Pt(CO)3 + C2H4⁺ + 2 e⁻", "eV": {"ωB97M-V": 10.58, "PBE0-D3(BJ)": 10.62, "r²SCAN-D4": 10.6, "B2GP-PLYP-D3(BJ)": 10.73}, "agreement": "They agree on its sign, and span 0.15 eV (1% of ωB97M-V's).", "of_which_eV": {"zero-point": -0.13, "spin–orbit": 0.07}, "dissociation_energy_of_Pt(C2H4)(CO)3⁺_into_these_in_ωB97M-V_eV": 2.87}, {"dissociative attachment": "e⁻ + Pt(C2H4)(CO)3 → Pt(CO)3⁻ + C2H4", "eV": {"ωB97M-V": -0.78, "PBE0-D3(BJ)": -1.02, "r²SCAN-D4": -1.19, "B2GP-PLYP-D3(BJ)": -0.88}, "agreement": "They agree on its sign, and span 0.41 eV (53% of ωB97M-V's).", "of_which_eV": {"zero-point": -0.08, "spin–orbit": 0.04}, "dissociation_energy_of_Pt(C2H4)(CO)3⁻_into_these_in_ωB97M-V_eV": 0.13}, {"ion pair": "e⁻ + Pt(C2H4)(CO)3 → Pt(CO)3⁻ + C2H4⁺ + e⁻", "eV": {"ωB97M-V": 9.46, "PBE0-D3(BJ)": 9.19, "r²SCAN-D4": 8.98, "B2GP-PLYP-D3(BJ)": 9.4}, "agreement": "They agree on its sign, and span 0.48 eV (5% of ωB97M-V's).", "of_which_eV": {"zero-point": -0.14, "spin–orbit": 0.04}}]}, {"parts": [{"species": "Pt(C2H4)(CO)2", "name": "dicarbonyl(ethylene)platinum", "spins": {"Pt(C2H4)(CO)2": "singlet", "Pt(C2H4)(CO)2⁺": "doublet", "Pt(C2H4)(CO)2⁻": "doublet"}, "in_ωB97M-V_eV": {"adiabatic ionisation energy": 8.3, "adiabatic electron affinity": 0.3}}, {"species": "CO", "name": "carbon monoxide", "spins": {"CO": "singlet", "CO⁺": "doublet"}, "in_ωB97M-V_eV": {"adiabatic ionisation energy": 14.21}, "notes": ["No form of CO⁻ was found that holds its electron and lies less than 1 eV above CO, in ωB97X-D3(BJ) and without zero-point energy."]}], "thresholds": [{"bond dissociation energy at 0 K": "Pt(C2H4)(CO)3 → Pt(C2H4)(CO)2 + CO", "eV": {"ωB97M-V": 0.13, "PBE0-D3(BJ)": 0.28, "r²SCAN-D4": 0.4, "B2GP-PLYP-D3(BJ)": 0.29}, "agreement": "They agree on its sign, and span 0.27 eV (208% of ωB97M-V's).", "of_which_eV": {"zero-point": -0.04, "spin–orbit": 0.07}}, {"dissociative ionisation": "e⁻ + Pt(C2H4)(CO)3 → Pt(C2H4)(CO)2⁺ + CO + 2 e⁻", "eV": {"ωB97M-V": 8.43, "PBE0-D3(BJ)": 8.72, "r²SCAN-D4": 8.92, "B2GP-PLYP-D3(BJ)": 8.84}, "agreement": "They agree on its sign, and span 0.49 eV (6% of ωB97M-V's).", "of_which_eV": {"zero-point": -0.05, "spin–orbit": 0.06}, "dissociation_energy_of_Pt(C2H4)(CO)3⁺_into_these_in_ωB97M-V_eV": 0.72}, {"dissociative ionisation": "e⁻ + Pt(C2H4)(CO)3 → Pt(C2H4)(CO)2 + CO⁺ + 2 e⁻", "eV": {"ωB97M-V": 14.34, "PBE0-D3(BJ)": 14.26, "r²SCAN-D4": 14.23, "B2GP-PLYP-D3(BJ)": 14.32}, "agreement": "They agree on its sign, and span 0.11 eV (1% of ωB97M-V's).", "of_which_eV": {"zero-point": -0.04, "spin–orbit": 0.07}, "dissociation_energy_of_Pt(C2H4)(CO)3⁺_into_these_in_ωB97M-V_eV": 6.63}, {"dissociative attachment": "e⁻ + Pt(C2H4)(CO)3 → Pt(C2H4)(CO)2⁻ + CO", "eV": {"ωB97M-V": -0.17, "PBE0-D3(BJ)": -0.23, "r²SCAN-D4": -0.24, "B2GP-PLYP-D3(BJ)": -0.1}, "agreement": "They agree on its sign, and span 0.14 eV (82% of ωB97M-V's).", "of_which_eV": {"zero-point": -0.1, "spin–orbit": 0.05}, "dissociation_energy_of_Pt(C2H4)(CO)3⁻_into_these_in_ωB97M-V_eV": 0.74}, {"ion pair": "e⁻ + Pt(C2H4)(CO)3 → Pt(C2H4)(CO)2⁻ + CO⁺ + e⁻", "eV": {"ωB97M-V": 14.05, "PBE0-D3(BJ)": 13.75, "r²SCAN-D4": 13.6, "B2GP-PLYP-D3(BJ)": 13.93}, "agreement": "They agree on its sign, and span 0.45 eV (3% of ωB97M-V's).", "of_which_eV": {"zero-point": -0.09, "spin–orbit": 0.05}}]}], "notes": ["In ωB97M-V the lowest dissociative ionisation here is e⁻ + Pt(C2H4)(CO)3 → Pt(C2H4)(CO)2⁺ + CO + 2 e⁻, at 8.43 eV. It's the lowest in the other methods too.", "In ωB97M-V the lowest dissociative attachment here is e⁻ + Pt(C2H4)(CO)3 → Pt(CO)3⁻ + C2H4, at -0.78 eV. It's the lowest in the other methods too."]}, "structures": [{"species": "Pt(C2H4)(CO)3", "spin": "singlet", "in_ωB97X-D3(BJ)": {"parts": [{"part": "Pt", "count": 1, "Hirshfeld_charge_e": 0.18}, {"part": "C2H4", "count": 1, "distances_Å": {"Pt–C": [2.31, 2.31]}, "Hirshfeld_charge_e": -0.02}, {"part": "CO", "count": 2, "distances_Å": {"Pt–C": 1.949}, "Hirshfeld_charge_e": -0.06}, {"part": "CO", "count": 1, "distances_Å": {"Pt–C": 1.987}, "Hirshfeld_charge_e": -0.05}], "angles_degrees": {"C–Pt–C": [108, 113], "C–Pt–C2H4": [101, 110, 111]}, "zero_point_energy_eV": 2.102, "atoms_Å": "Pt 0.000 0.000 0.000; C 2.122 -0.875 0.257; C 2.025 0.229 1.089; H 1.998 -1.883 0.659; H 2.624 -0.801 -0.711; H 1.822 0.101 2.155; H 2.447 1.191 0.790; C -1.049 0.882 1.386; O -1.682 1.382 2.192; C 0.290 1.151 -1.593; O 0.391 1.811 -2.515; C -0.847 -1.706 -0.418; O -1.365 -2.695 -0.650"}}, {"species": "Pt(C2H4)(CO)3⁺", "spin": "doublet", "⟨S²⟩_in_ωB97M-V": 0.76, "starts_relaxed": {"by the learned potential": 24, "by DFT": 3}, "in_ωB97X-D3(BJ)": {"parts": [{"part": "Pt", "count": 1, "Hirshfeld_charge_e": 0.35, "Hirshfeld_spin": 0.42}, {"part": "C2H4", "count": 1, "distances_Å": {"Pt–C": [2.236, 2.324]}, "Hirshfeld_charge_e": 0.18, "Hirshfeld_spin": 0.21}, {"part": "CO", "count": 2, "distances_Å": {"Pt–C": 1.994}, "Hirshfeld_charge_e": 0.16, "Hirshfeld_spin": 0.13}, {"part": "CO", "count": 1, "distances_Å": {"Pt–C": 2.017}, "Hirshfeld_charge_e": 0.15, "Hirshfeld_spin": 0.1}], "angles_degrees": {"C–Pt–C": [95, 156], "C–Pt–C2H4": [93, 143]}, "zero_point_energy_eV": 2.122, "atoms_Å": "Pt 0.000 0.000 0.000; C 1.135 -0.880 1.714; C 2.078 -0.781 0.689; H 1.138 -0.157 2.536; H 0.692 -1.849 1.962; H 2.762 0.071 0.627; H 2.311 -1.638 0.049; C 0.139 1.788 0.871; O 0.318 2.802 1.327; C -0.439 0.736 -1.826; O -0.758 1.158 -2.819; C -0.800 -1.793 -0.346; O -1.157 -2.834 -0.587"}}, {"species": "Pt(C2H4)(CO)3⁻", "spin": "doublet", "⟨S²⟩_in_ωB97M-V": 0.76, "starts_relaxed": {"by the learned potential": 24, "by DFT": 4}, "in_ωB97X-D3(BJ)": {"parts": [{"part": "Pt", "count": 1, "Hirshfeld_charge_e": -0.01, "Hirshfeld_spin": 0.17}, {"part": "C2H4", "count": 1, "distances_Å": {"Pt–C": [3.971, 4.105]}, "Hirshfeld_charge_e": -0.08, "Hirshfeld_spin": 0.05}, {"part": "CO", "count": 3, "distances_Å": {"Pt–C": 1.907}, "Hirshfeld_charge_e": -0.31, "Hirshfeld_spin": 0.27}], "angles_degrees": {"C–Pt–C": [120], "C–Pt–C2H4": [83, 89, 97]}, "zero_point_energy_eV": 2.026, "atoms_Å": "Pt 0.000 0.000 0.000; C 3.893 -1.029 0.798; C 3.353 -0.755 1.987; H 4.939 -1.341 0.692; H 3.288 -0.943 -0.111; H 3.933 -0.829 2.916; H 2.304 -0.444 2.055; C -0.549 1.093 1.463; O -0.873 1.755 2.364; C 0.995 0.755 -1.440; O 1.615 1.211 -2.314; C -0.422 -1.859 -0.002; O -0.669 -2.996 0.005"}}], "run_times": ["ωB97X-D3(BJ) relaxations of a neutral species, with its vibrations, and its single points in four functionals and with spin–orbit coupling, and its ions at that structure, its Hartree–Fock orbitals and its dipole in small fields, in PySCF, 3 runs (7 to 13 atoms): 498 to 960 s each on 8 vCPUs (AMD EPYC, Intel Xeon).", "search over the ions' shapes, conformers and spins, with the learned potential OrbMol-v2, 4 runs (6 to 13 atoms): 20 to 65 s each on 4 vCPUs (AMD EPYC).", "ωB97X-D3(BJ) relaxations of a cation, with its vibrations, and its single points in four functionals and with spin–orbit coupling, in PySCF, 3 runs (7 to 13 atoms): 608 to 1,134 s each on 8 vCPUs (AMD EPYC).", "ωB97X-D3(BJ) relaxations of an anion, with its vibrations, and its single points in four functionals and with spin–orbit coupling, in PySCF, 3 runs (7 to 13 atoms): 923 to 1,976 s each on 8 vCPUs (AMD EPYC, Intel Xeon).", "ωB97X-D3(BJ) relaxations of a neutral species, with its vibrations, and its single points in four functionals and with spin–orbit coupling, and its ions at that structure, its Hartree–Fock orbitals and its dipole in small fields, in PySCF, 2 runs (2 to 6 atoms): 21 to 58 s each on 4 vCPUs (AMD EPYC).", "ωB97X-D3(BJ) relaxations of a cation, with its vibrations, and its single points in four functionals and with spin–orbit coupling, in PySCF, 2 runs (2 to 6 atoms): 26 to 63 s each on 4 vCPUs (AMD EPYC).", "ωB97X-D3(BJ) relaxations of an anion, in PySCF, 2 runs (2 to 6 atoms): 14 to 246 s each on 4 vCPUs (AMD EPYC, Intel Xeon)."]}